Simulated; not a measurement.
{"formula": "Sr2ZnAl7", "space_group": "P-4m2", "property": "plasma frequency and Fermi velocity", "method": {"name": "r²SCAN", "program": "The DFT code and BoltzTraP2 26.3.1", "known_error": "In our tests on 28 metals, its plasma frequencies missed the measured ones by 13% in the median and were mostly too high, most of all in the magnets Fe and FeSn, at 1.7 and 2.6 times the measured."}, "notes": ["BoltzTraP2 interpolated the bands from 1518 irreducible k-points. The sums over the Fermi surface are at 300 K, without spin–orbit coupling. The plasma frequency is Drude's, unscreened. All electrons are taken to have one mean free path λ, which isn't calculated. Correlations that make electrons heavier are left out."], "structure": {"cell": {"a": 4.402, "c": 11.268}, "sites": [["Sr", "2g", 0, 0.5, 0.2465], ["Zn", "1a", 0, 0, 0], ["Al", "1b", 0.5, 0.5, 0], ["Al", "1c", 0.5, 0.5, 0.5], ["Al", "1d", 0, 0, 0.5], ["Al", "2g", 0, 0.5, 0.6367], ["Al", "2g", 0, 0.5, 0.8697]], "relaxed_in": "r²SCAN", "starting_structure": "a calculated one from the Alexandria database"}, "values": {"plasma_frequency_eV": 4.04, "rms_fermi_velocity_1e5_m_per_s": 7.82, "resistivity_times_mean_free_path_1e-16_ohm_m2": 25.2, "lowest_plasma_frequency_eV": 1.85, "highest_plasma_frequency_eV": 4.77, "resistivity_times_mean_free_path_along_best_axis_1e-16_ohm_m2": 18.5, "resistivity_times_mean_free_path_along_worst_axis_1e-16_ohm_m2": 90.6}, "ground_state": {"method": "r²SCAN", "program": "dft", "energy_above_hull_meV_per_atom": 18, "magnetic_order": "none"}, "notes_on_the_results": {"notes": ["The plasma frequency is 4.77 eV in the ab plane and 1.85 along c, with a root mean square of 4.04. On their own k-mesh, these sums have 0.22 states per eV and atom at the Fermi level.", "The resistivity times λ is 18.5 × 10⁻¹⁶ Ω m² in the ab plane and 90.6 along c, with a harmonic mean of 25.2."]}, "run_times": {"this_property": ["r²SCAN single point with band energies (10 atoms, 196 k-points, bands at 45 k-points): 21 s on 4 vCPUs (AMD EPYC).", "r²SCAN single point with band energies, 8 runs (10 atoms, 196 k-points): from 11 s (bands at 105 k-points) to 51 s (bands at 1,518 k-points) on 16 vCPUs (AMD EPYC), summing to 2.4 min.", "BoltzTraP2, band interpolation and Boltzmann transport, 5 runs (10 atoms, 6 bands): from 4 s (45 irreducible k-points) to 19 s (1,518 irreducible k-points) on 4 vCPUs (AMD EPYC), summing to 39 s.", "Together these used 43 vCPU-minutes."]}}